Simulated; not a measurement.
{"formula": "InGaSe2", "space_group": "I4/mcm", "property": "optical response and colour of a metal", "method": {"name": "r²SCAN+rVV10", "program": "dft", "known_error": "In our tests on 21 metals, its reflectance near 633 nm missed the measured one by 4 percentage points in the median, but by 19 to 28 in copper, TiN and AuAl₂, and in an earlier test by 38 in VN."}, "notes": ["The spectrum is that of independent particles, without local fields or spin–orbit coupling. The free electrons' damping isn't calculated, but taken as 0.1 eV. The transitions between bands are smeared by 0.1 eV, and their lifetimes, which would smooth peaks and dips, are left out.", "A reflectance is a flat surface's at normal incidence, and the colour is that of its mirror reflection in daylight. They and ε are means over polarisations. The film is free-standing and has that mean ε, and the sunlight is AM1.5G. The sphere is far smaller than the wavelength, and a value for a range is a mean over photon energy. The dip is the lowest clear local minimum from 390 to 750 nm, and its place is only rough.", "The lowest plasmon is taken as the first energy at which ε₁ rises through zero with an ε₂ under 2, or under 5 if that zero is sharp. The strongest peak of energy loss can lie far higher. Over 8 eV ε₁ often grazes zero, so the plasmon can be many eV wide, and another zero could have counted. Its energy hasn't been tested against measurement."], "caution": "The crystal's structure or ground state is in some doubt; see the notes after the results.", "values": {"unscreened_plasma_energy_of_free_electrons_eV": 1.68, "least_unscreened_plasma_energy_over_polarisations_eV": 1.34, "polarisation_of_plasmon_and_onset": "along c", "lowest_plasmon_eV": 14.64, "interband_onset_eV": null, "reflectance_percent": {"450 nm": 34, "550 nm": 33, "633 nm": 30, "650 nm": 29}, "permittivity_at_633_nm": {"ε1": 9.6, "ε2": 2.8}, "dip_in_reflectance": {"wavelength_nm": 700, "reflectance_percent": 29}, "interband_ε2": {"0.5 eV": 11, "0.75 eV": 9.3, "1 eV": 5.7, "1.25 eV": 4.0, "1.5 eV": 3.2, "2 eV": 2.8, "3 eV": 9.1, "5 eV": 13}, "colour_CIELAB": {"L*": 63, "a*": -3, "b*": -3, "C*": 4}, "sunlight_absorbed_by_an_opaque_piece_percent": 68, "daylight_through_a_10_nm_film_percent": 54, "width_of_hyperbolic_range_eV": 0.0, "absorption_of_a_small_sphere_in_water_um2_per_um3": {"400 to 700 nm": 8.2, "700 to 1350 nm": 4.3}, "mean_interband_ε2_from_800_to_2500_nm": 6.4}, "structure": {"cell": {"a": 8.15, "c": 6.045}, "sites": [["In", "4c", 0, 0, 0], ["Ga", "4b", 0, 0.5, 0.25], ["Se", "8h", 0.163, 0.663, 0]], "relaxed_in": "r²SCAN+rVV10", "starting_structure": "a calculated one from the Materials Project"}, "ground_state": {"method": "r²SCAN+rVV10", "program": "dft", "energy_above_hull_meV_per_atom": 38, "magnetic_order": "none"}, "notes_on_the_results": {"notes": ["The free electrons' plasma energy is 1.68 eV (1.3 across c and 2.2 along c). The plasmon is given for light polarised along c, where the crystal conducts best. That polarisation's ε₁ first rises through zero at 0.32 eV, but with an ε₂ of 27 that is too damped to count as a plasmon. The lowest zero that is sharp, or has little loss, is the plasmon at 14.64 eV.", "Up to 8 eV, the mean ε₂ of the transitions between bands has local peaks of 11 at 0.6 eV, 9.1 at 3.0 eV and 14 at 4.4 eV. For light polarised along c, the ε₂ of the transitions between bands is already over 1 at 0.3 eV, the lowest energy that is looked at, so no onset is given. A clear window, in which it stays under 1 just above the plasmon, is looked for only where the plasmon lies under 5 eV.", "At 633 nm, depending on the polarisation, it reflects 31% across c and 26% along c, a contrast of 5 points.", "Between 0.5 and 5 eV, a small sphere of it in water absorbs with its most prominent peak at 3.76 eV, where its cross-section for each volume is 17 μm² per μm³ and ε is 5.5 + 7.9i for the polarisation that absorbs most. By 5 eV that cross-section has risen further, to 38. The sphere's plasmon needs ε₁ near −3.5 and a small ε₂.", "From 5.34 eV to 6.73 eV, ε₁ is negative for one polarisation and positive for another, and that is the widest of several such stretches. But to count as hyperbolic it has to be larger in size than ε₂ in both, and no such range is 0.05 eV wide. Within that stretch it comes nearest at 6.33 eV, where ε is −1.5 + 6.7i across c and 1.7 + 7.4i along c.", "The remaining notes are on the crystal's structure and ground state.", "The crystal's relaxation began in space group I4cm with 8 atoms in the primitive cell, and ended within 0.03 Å of the higher symmetry of space group I4/mcm.", "Learned potentials relaxed some other structures of this formula and put them higher, and DFT didn't calculate them, so one may still be lower."]}, "run_times": {"this_property": ["r²SCAN+rVV10 single point with independent-particle optics (8 atoms, 7×7×7 k-mesh, 115 bands, k·p interpolation between the k-points): 58 s on 4 vCPUs (AMD EPYC)."]}}